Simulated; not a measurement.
{"formula": "SrLaAu2", "space_group": "P4/mmm", "property": "plasma frequency and Fermi velocity", "method": {"name": "r²SCAN", "program": "The DFT code and BoltzTraP2 26.3.1", "known_error": "In our tests on 28 metals, its plasma frequencies missed the measured ones by 13% in the median and were mostly too high, most of all in the magnets Fe and FeSn, at 1.7 and 2.6 times the measured."}, "notes": ["BoltzTraP2 interpolated the bands from 450 irreducible k-points. The sums over the Fermi surface are at 300 K, without spin–orbit coupling. The plasma frequency is Drude's, unscreened. All electrons are taken to have one mean free path λ, which isn't calculated. Correlations that make electrons heavier are left out."], "structure": {"cell": {"a": 3.797, "c": 7.633}, "sites": [["Sr", "1a", 0, 0, 0], ["La", "1b", 0, 0, 0.5], ["Au", "2h", 0.5, 0.5, 0.2749]], "relaxed_in": "r²SCAN", "starting_structure": "a calculated one from the Alexandria database"}, "values": {"plasma_frequency_eV": 4.85, "rms_fermi_velocity_1e5_m_per_s": 5.6, "resistivity_times_mean_free_path_1e-16_ohm_m2": 12.4, "lowest_plasma_frequency_eV": 4.46, "highest_plasma_frequency_eV": 5.03, "resistivity_times_mean_free_path_along_best_axis_1e-16_ohm_m2": 11.8, "resistivity_times_mean_free_path_along_worst_axis_1e-16_ohm_m2": 14.0}, "ground_state": {"method": "r²SCAN", "program": "dft", "energy_above_hull_meV_per_atom": 39, "magnetic_order": "none"}, "notes_on_the_results": {"notes": ["The plasma frequency is 5.03 eV in the ab plane and 4.46 along c, with a root mean square of 4.85. On their own k-mesh, these sums have 0.79 states per eV and atom at the Fermi level.", "The resistivity times λ is 11.8 × 10⁻¹⁶ Ω m² in the ab plane and 14.0 along c, with a harmonic mean of 12.4.", "The remaining notes are on the crystal's structure and ground state.", "Another structure of this formula, one from Alexandria in space group Amm2, lies 16 meV per atom below the crystal."]}, "run_times": {"this_property": ["r²SCAN single point with band energies, 5 runs (4 atoms, 384 k-points): from 8 s (bands at 175 k-points) to 21 s (bands at 450 k-points) on 4 vCPUs, summing to 71 s.", "BoltzTraP2, band interpolation and Boltzmann transport, 3 runs (4 atoms, 4 bands): from 6 s (450 irreducible k-points) to 8 s (175 irreducible k-points) on 4 vCPUs (AMD EPYC), summing to 21 s.", "Together these used 6.1 vCPU-minutes."]}}